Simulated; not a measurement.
{"formula": "HfNbMn2", "space_group": "I4/mmm", "property": "altermagnetism and spin splitting", "method": {"name": "r²SCAN", "program": "dft", "known_error": "Its classing of a given order agreed with a second analysis for all 137 antiferromagnets in our tests, so it is as sure as the calculated order and structure."}, "notes": ["These values belong to the calculated collinear order, which may well not be the real one, and another order would have others.", "The values leave out spin–orbit coupling.", "The remaining notes are on the crystal's structure and ground state.", "r²SCAN can give a metal moments that are too large, or that the real one lacks, and can choose the wrong order.", "r²SCAN's large moments on Mn made several metals' volumes over 5% too large in our tests."], "caution": "The crystal's structure or ground state is in some doubt; see the notes after the results.", "structure": {"cell": {"a": 4.166, "c": 7.847}, "sites": [["Hf", "2a", 0, 0, 0], ["Nb", "2b", 0, 0, 0.5], ["Mn", "4d", 0, 0.5, 0.25]], "relaxed_in": "r²SCAN", "starting_structure": "a calculated one from the Alexandria database"}, "values": {"is_altermagnet": false, "largest_spin_moment_within_a_sphere_μB": 3.49}, "ground_state": {"method": "r²SCAN", "program": "dft", "energy_above_hull_meV_per_atom": 125, "magnetic_order": "antiferromagnetic"}, "notes_on_the_results": {"notes": ["In the calculated order, spins are parallel out to 2.95 Å, and opposed in all of the Mn–Mn pairs at 3.92 Å and in none at 4.17 Å. The real crystal's pattern can be another.", "It isn't an altermagnet, since a translation takes one spin's atoms to the other's, which makes the two spins' bands the same at every k-point. None of the orders that were searched is one.", "The remaining notes are on the crystal's structure and ground state.", "The crystal's relaxation began in space group Fm-3m with 4 atoms in the primitive cell, and didn't keep that symmetry.", "Against the structure on which the magnetic orders were first compared, the lowest one's relaxation strains the crystal by up to 17.2%."]}}